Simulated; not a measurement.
{"formula": "Sr2HfNbO6", "space_group": "P4/mmm", "property": "magnetic ordering temperature, exchange couplings and magnons", "method": {"name": "r²SCAN linear response, with a classical Monte Carlo", "program": "The DFT code and UppASD 6.0.2"}, "notes": ["These values belong to the calculated collinear order, which may well not be the real one, and another order would have others.", "The spins are turned slightly, with all the electrons free to relax, and the energy is mapped on E = −Σ J e·e over pairs of unit vectors, so a positive J favours parallel spins.", "The model leaves out anisotropy, which can hold a collinear order against a small gain.", "The Curie–Weiss temperature is much rougher than an ordering temperature, and can have the wrong sign where couplings compete.", "A coupling's neighbours are the number of such pairs that an atom of its first site has, on average.", "The values leave out spin–orbit coupling.", "The remaining notes are on the crystal's structure and ground state.", "Without a U, r²SCAN can turn an insulating oxide or halide with moments into a metal.", "r²SCAN can give a metal moments that are too large, or that the real one lacks, and can choose the wrong order."], "caution": "Some of these results are doubtful; see the notes after them.", "values": {"neel_temperature_K": null, "mean_field_temperature_K": null, "curie_weiss_temperature_K": 122, "model_keeps_the_order": false, "magnon_bandwidth_meV": null, "mean_spins_with_what_they_induce_μB": {"Nb": 0.62}, "chief_couplings": [{"pair": "Nb–Nb", "distance_Å": 4.08, "neighbours": 4, "spins": "parallel", "J_meV": 18.3}, {"pair": "Nb–Nb", "distance_Å": 5.76, "neighbours": 4, "spins": "parallel", "J_meV": -7.8}, {"pair": "Nb–Nb", "distance_Å": 8.15, "neighbours": 4, "spins": "parallel", "J_meV": -1.0}, {"pair": "Nb–Nb", "distance_Å": 8.18, "neighbours": 2, "spins": "opposed", "J_meV": -2.2}, {"pair": "Nb–Nb", "distance_Å": 9.11, "neighbours": 8, "spins": "parallel", "J_meV": 1.3}, {"pair": "Nb–Nb", "distance_Å": 9.14, "neighbours": 8, "spins": "opposed", "J_meV": -0.9}, {"pair": "Nb–Nb", "distance_Å": 16.3, "neighbours": 4, "spins": "parallel", "J_meV": -1.0}]}, "structure": {"cell": {"a": 4.076, "c": 8.181}, "sites": [["Sr", "2g", 0, 0, 0.2525], ["Hf", "1c", 0.5, 0.5, 0], ["Nb", "1d", 0.5, 0.5, 0.5], ["O", "2e", 0, 0.5, 0.5], ["O", "2f", 0, 0.5, 0], ["O", "2h", 0.5, 0.5, 0.2526]], "relaxed_in": "r²SCAN", "starting_structure": "a calculated one from the Alexandria database"}, "ground_state": {"method": "r²SCAN", "program": "dft", "energy_above_hull_meV_per_atom": 42, "magnetic_order": "antiferromagnetic"}, "notes_on_the_results": {"notes": ["An oxide or a halide without a gap is often a false metal, whose couplings can be far from the real crystal's.", "In this calculation it is a metal.", "All of one atom's couplings add up to: Nb +55.4 meV. In such a sum each counts as positive where it favours this order. The model fades them out between 12 and 24 Å, and each sum is of the faded ones, though the chief couplings are given whole. In the model, parallel spins lie 12 meV per spin above this order, with the structure held.", "Cooled in UppASD, the model ends in a spiral or canted state, 0.43 meV per spin below this order. That gain is 1.5% of the cooled state's energy. In that state the Nb–Nb pairs at 4.08 Å that are parallel in this order have a mean cosine of +0.91, and the Nb–Nb pairs at 5.76 Å that are parallel in this order have a mean cosine of +0.84.", "In a classical Monte Carlo (UppASD) the cooled state orders at 108 K, against 217 K in mean field. Since that state isn't the collinear order that was calculated, neither of its temperatures is given as a value. Couplings from small turns may not hold so far from the calculated order, so they suggest only that turning some spins would lower it. Moments this small change their size as they turn, which the model leaves out, so the temperatures may be wrong by a factor of two or more.", "The response is on a k-mesh of 432 points, with a smearing of 0.1 eV.", "A metal's distant couplings converge slowly. In our test on 142 metals of up to 16 atoms, by the force theorem, a k-mesh 1.5 times as fine, with the couplings faded out by 36 Å, changed the mean-field temperature by a median 1%. It changed those stiffnesses and magnon speeds that we would give as values by a median 3%, and one in ten by over 14%, and it reversed the order's stability against small turns in 9 of the metals."]}, "run_times": {"this_property": ["r²SCAN single point (20 atoms, 50 k-points, spin-polarised, light settings): 20 s on 4 vCPUs (AMD EPYC).", "r²SCAN single point with exchange couplings (20 atoms, 432 k-points, spin-polarised): 9.5 min on 16 vCPUs (Intel Xeon).", "UppASD, classical Heisenberg Monte Carlo temperature scan with the model's ground state (2 spins and 424 couplings per cell, supercells of some thousands of spins): 4.2 min on 2 vCPUs (AMD EPYC).", "Together these used 2.7 vCPU-hours."]}}